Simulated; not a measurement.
{"case": "W in place of Ti at the interface of C49-TiSi₂(131) on Si(111)", "method": "The results below are calculated by density functional theory, and not measured. Each follows the name of its functional. The learned potential PET-MAD relaxed 237 starting structures. From its lowest, r²SCAN in our DFT code (PAW, 500 eV, Gaussian smearing of 0.1 eV) relaxed 13 to 0.02 eV/Å on a shifted 3×2 k-mesh, and gave the listed sites' values on 6×4. The slab has a dipole correction. Its two ends are held, at the distance that PET-MAD's relaxation or else the clean cell gave, unless r²SCAN's stress across it was over 0.3 GPa and so reset that. HSE06, also in our DFT code, ran on the whole cell at r²SCAN's structures. Its value is its difference from r²SCAN on 4×3, added to r²SCAN's. Taking that on 3×2 instead moves the energies and shifts that are given by up to 0.01 eV. For 3 of HSE06's sites our DFT code warned that a state with a gap or unpaired electrons might lie lower, which wasn't pursued. Band edges are the bulk crystal's in the same functional, placed in the cell by the potential at its atoms. For the lower density, only each region's lowest site, and any undistorted rival of a distorted one, were relaxed again by r²SCAN in a wider cell, with spin where they had it and values on 3×3. The meshes leave a change of under about 0.03 eV between the densities unresolved. A site has spin only where a moment is given. Nothing has spin–orbit coupling.", "check_against_measurements": "This method failed its check against measurements: r²SCAN missed 14 segregation and partition energies at silicides and germanides by 0.46 eV (root mean square), against 0.28 eV for guessing zero, though nearly all of those rest on one study each and about half weren't at equilibrium. Its shifts at the lowest site missed 22 measured changes in the effective barrier, mostly at unknown densities of dopant, by 0.26 eV, against 0.29 eV for guessing no change, and had the right sign for only 11 of the 15 that were 0.1 eV or more. No measurement tested the segregation energy from the semiconductor's interior, which site is lowest, the barriers themselves, or any value in HSE06 or at the lower density.", "numerical_checks": "In 24 cases at contacts, r²SCAN single points in VASP came within 0.08 eV of our DFT code's for one segregation energy each and any shift, and a finer k-mesh moved those by up to 0.04 eV. A longer search found no lower site for that energy but for a form of Se in Si that only a dense sheet can take. A slab thinner by a fifth moved four dopants' energies at one contact by up to 0.07 eV from the semiconductor's interior and 0.13 eV from the metal's.", "limits": "This is one ordered interface at 0 K, with one dopant atom in each cell. It has no steps, dislocations, vacancies, clusters or second phases, which can dominate a real sample, and nothing tests whether so much of the dopant would dissolve.", "interface": "Calculated figures here are r²SCAN's, unless another method is named. C49-TiSi₂ (space group Cmcm, with a = 3.53, b = 13.52 and c = 3.57 Å before straining) is laid with its (131) face on Si(111), and its [1 −1 2] direction along the semiconductor's [1 0 −1]. The semiconductor has r²SCAN's own lattice, and the contact is strained to fit it, by −1.8% along that direction and +1.1% across it, with a shear strain of 1.5%. This orientation was picked because it fits a small cell, and needn't be the one in which a real film grows. The Si ends in a plane of 6 Si. The next plane has 8 Si and 4 Ti, and the one over it 8 Si and 4 Ti. The bonds from the semiconductor to the contact, up to 1.2 times the sum of the covalent radii, are 4 Si–Ti of 2.55 to 3.00 Å and 4 Si–Si of 2.40 to 2.53 Å. The slab has 29 Å of the semiconductor under 16 Å of the contact. The contact's far face is held on the strained crystal's sites, and is bare. Hydrogen closes every bond of the semiconductor's far face. The learned potential PET-MAD searched over where each crystal ends and how the two lie, with single atoms of Ti and Si added or removed, and r²SCAN relaxed 10 of its lowest structures. The lowest of those was taken. Short anneals with that potential then found no lower arrangement of the same atoms. The search may have missed a lower structure, and kept only abrupt ones, so any mixing or further reaction of the two crystals is left out. The structure wasn't compared with a measured one.", "definitions": "The segregation energy is that of the cell with W on the lowest site found at the interface, less that with it on the lowest found in one side's interior, both in place of Ti. It is negative where the dopant prefers the interface, which reaches from about 3.2 Å under the boundary to 4.5 Å over it. The boundary is the height at which Si, below, meets C49-TiSi₂. The energies in sites count from that lowest site at the interface. Every cell is neutral and has one dopant, so in an interior too the dopants form a sheet. Its carriers can pass to the other side, 1 to 2 nm away, so that reference isn't a bulk crystal's at a set Fermi level. The shift is the doped cell's barrier for electrons less the clean cell's, from the electrostatic potential at the deep atoms of each side, so that it includes any band bending in the first 1 to 2 nm. The barrier for holes changes by as much the other way. A barrier lies between the Fermi level and a band edge of bulk Si, and is negative where the Fermi level is in that band. W was also tried in place of Si or as an interstitial, with DFT only where the potential put that near the lowest. Sites that replace different atoms are compared at the chemical potentials that the crystals Si and TiSi₂ set.", "dopant_density_in_1e14_per_cm2": 1.3, "segregation_energy_eV": {"from the interior of C49-TiSi₂": {"r2SCAN": -1.27, "HSE06": -1.26}}, "electron_barrier_shift_eV": {"r2SCAN": -0.03, "HSE06": -0.03}, "lowest_site_at_the_interface": {"relaxed_in": "r2SCAN", "place": "the first atomic layer of C49-TiSi₂", "sort": "in place of Ti", "height_over_the_boundary_A": 1.3, "neighbours": "8 Si at 2.43 to 2.70 Å and 4 Ti at 3.11 to 3.46 Å", "replaces_atom": 146}, "barriers_eV": {"r2SCAN": {"clean": {"for electrons": 0.68, "for holes": 0.1}, "doped": {"for electrons": 0.65, "for holes": 0.13}}, "HSE06": {"clean": {"for electrons": 0.89, "for holes": 0.26}, "doped": {"for electrons": 0.86, "for holes": 0.29}}}, "at_a_lower_density_in_r2SCAN": {"dopant_density_in_1e14_per_cm2": 0.65, "segregation_energy_eV": {"from the interior of C49-TiSi₂": -1.22}, "electron_barrier_shift_eV": -0.02, "neighbours_at_the_interface": "8 Si at 2.43 to 2.71 Å and 4 Ti at 3.11 to 3.47 Å"}, "over_all_sorts_of_site_in_r2SCAN": {"lowest_sort": {"at the interface": "in place of Ti", "inside Si": "as an interstitial", "inside C49-TiSi₂": "in place of Ti"}, "segregation_energy_eV": {"from the interior of Si": -4.5, "from the interior of C49-TiSi₂": -1.27}, "electron_barrier_shift_eV": -0.03}, "sites": [{"relaxed_in": "r2SCAN", "place": "the interior of Si", "sort": "as an interstitial", "height_over_the_boundary_A": -15.4, "neighbours": "10 Si at 2.43 to 2.75 Å", "counts_as_the_interface": false, "energy_eV": {"r2SCAN": 4.5}, "raises_the_upper_ends_levels_against_the_lowers_by_eV": {"r2SCAN": 0.31}}, {"relaxed_in": "r2SCAN", "place": "the first atomic layer of C49-TiSi₂", "sort": "in place of Ti", "height_over_the_boundary_A": 1.3, "neighbours": "8 Si at 2.43 to 2.70 Å and 4 Ti at 3.11 to 3.46 Å", "replaces_atom": 146, "counts_as_the_interface": true, "energy_eV": {"r2SCAN": 0.0, "HSE06": 0.0}, "electron_barrier_shift_eV": {"r2SCAN": -0.03, "HSE06": -0.03}}, {"relaxed_in": "r2SCAN", "place": "the first atomic layer of C49-TiSi₂", "sort": "in place of Ti", "height_over_the_boundary_A": 1.4, "neighbours": "8 Si at 2.43 to 2.66 Å and 4 Ti at 3.05 to 3.42 Å", "replaces_atom": 128, "counts_as_the_interface": true, "energy_eV": {"r2SCAN": 0.72}, "electron_barrier_shift_eV": {"r2SCAN": 0.01}}, {"relaxed_in": "r2SCAN", "place": "the first atomic layer of C49-TiSi₂", "sort": "in place of Ti", "height_over_the_boundary_A": 1.5, "neighbours": "9 Si at 2.54 to 2.70 Å and 3 Ti at 3.34 to 3.56 Å", "replaces_atom": 145, "counts_as_the_interface": true, "energy_eV": {"r2SCAN": 0.06, "HSE06": 0.0}, "electron_barrier_shift_eV": {"r2SCAN": 0.0, "HSE06": -0.02}}, {"relaxed_in": "r2SCAN", "place": "the first atomic layer of C49-TiSi₂", "sort": "in place of Ti", "height_over_the_boundary_A": 1.5, "neighbours": "9 Si at 2.49 to 2.71 Å and 3 Ti at 3.27 to 3.56 Å", "replaces_atom": 127, "counts_as_the_interface": true, "energy_eV": {"r2SCAN": 0.15}, "electron_barrier_shift_eV": {"r2SCAN": 0.01}}, {"relaxed_in": "r2SCAN", "place": "the interior of C49-TiSi₂", "sort": "in place of Ti", "height_over_the_boundary_A": 9.9, "neighbours": "10 Si at 2.57 to 2.89 Å and 6 Ti at 3.29 to 3.60 Å", "replaces_atom": 200, "counts_as_the_interface": false, "energy_eV": {"r2SCAN": 1.27, "HSE06": 1.26}}], "change_in_an_electrons_potential_energy": {"about": "In r²SCAN, with the dopant on that lowest site: the median over the other atoms in slices of 4 Å, against the deep atoms of Si.", "height_over_the_boundary_A": [-30, -26, -21, -17, -14, -10, -6, -2, 2, 7, 10, 13, 17], "eV": [0.0, 0.0, 0.0, 0.0, 0.0, 0.0, 0.0, 0.0, 0.01, 0.03, 0.03, 0.03, 0.03]}, "structures": {"about": "Cartesian positions in Å, both relaxed in r²SCAN. The doped one has the lowest site at the interface, and began from PET-MAD's relaxed structure. Atoms count from 1.", "cell": [[-7.6993, 0.0, 0.0], [1.9248, -10.0016, 0.0], [0.0, 0.0, 61.5552]], "boundary_z": 38.29, "held_atoms": [1, 2, 8, 9, 15, 16, 22, 23, 29, 30, 36, 37, 43, 44, 45, 46, 47, 48, 187, 188, 189, 190, 191, 192, 217, 218, 219, 220, 221, 222], "clean": ["Si -0.001 -6.665 7.995", "Si -5.775 -5.553 8.755", "Si -5.774 -5.554 11.109", "Si -3.849 -4.443 11.895", "Si -3.848 -4.443 14.252", "Si -1.923 -3.332 15.037", "Si -1.922 -3.332 17.394", "Si -1.926 -3.331 7.995", "Si -0.001 -2.219 8.755", "Si 0.000 -2.220 11.109", "Si -5.774 -1.109 11.895", "Si -5.773 -1.109 14.251", "Si -1.923 -10.000 15.037", "Si -1.922 -10.000 17.394", "Si -3.851 -6.665 7.995", "Si -1.926 -5.553 8.755", "Si -1.924 -5.554 11.109", "Si 0.000 -4.443 11.895", "Si 0.002 -4.443 14.251", "Si -5.773 -3.332 15.037", "Si -5.772 -3.332 17.393", "Si -5.775 -3.331 7.995", "Si -3.851 -2.219 8.755", "Si -3.849 -2.220 11.109", "Si -1.924 -1.109 11.896", "Si -1.923 -1.109 14.252", "Si 1.927 -10.000 15.038", "Si 1.928 -10.000 17.395", "Si 1.924 -9.998 7.995", "Si -3.851 -8.887 8.755", "Si -3.849 -8.888 11.109", "Si -1.924 -7.777 11.895", "Si -1.923 -7.777 14.251", "Si 0.002 -6.666 15.036", "Si 0.003 -6.666 17.393", "Si -1.926 -9.999 7.995", "Si -0.001 -8.887 8.755", "Si 0.000 -8.888 11.109", "Si -5.774 -7.777 11.895", "Si -5.773 -7.777 14.251", "Si -3.848 -6.666 15.037", "Si -3.846 -6.667 17.394", "H -0.001 -6.665 6.500", "H -1.926 -3.330 6.500", "H -3.851 -6.664 6.500", "H -5.775 -3.331 6.500", "H 1.924 -9.999 6.500", "H -1.926 -9.999 6.500", "Si 0.003 -2.222 18.180", "Si 0.004 -2.222 20.537", "Si -5.770 -1.111 21.324", "Si -5.769 -1.111 23.682", "Si -1.919 -10.001 24.466", "Si -1.918 -10.001 26.824", "Si 0.006 -8.893 27.618", "Si 0.006 -8.895 29.979", "Si -5.766 -7.783 30.764", "Si 0.003 -8.889 18.179", "Si 0.004 -8.889 20.536", "Si -5.770 -7.778 21.322", "Si -5.769 -7.778 23.679", "Si -3.845 -6.667 24.466", "Si -3.845 -6.666 26.824", "Si -1.918 -5.554 27.604", "Si -1.917 -5.554 29.959", "Si 0.003 -4.439 30.752", "Si -3.847 -2.221 18.179", "Si -3.846 -2.222 20.535", "Si -1.921 -1.110 21.320", "Si -1.921 -1.111 23.676", "Si 1.928 -10.001 24.462", "Si 0.002 0.000 26.818", "Si -3.848 -8.892 27.601", "Si -3.850 -8.894 29.955", "Si -1.931 -7.778 30.735", "Si -3.846 -8.889 18.181", "Si -3.845 -8.889 20.538", "Si -1.920 -7.778 21.325", "Si -1.919 -7.777 23.683", "Si 0.008 -6.668 24.471", "Si 0.010 -6.669 26.831", "Si -5.766 -5.555 27.622", "Si -5.763 -5.555 29.986", "Si -3.830 -4.438 30.761", "Si -5.772 -5.556 18.177", "Si -5.770 -5.556 20.534", "Si -3.846 -4.445 21.318", "Si -3.845 -4.446 23.674", "Si -1.920 -3.335 24.456", "Si -1.918 -3.336 26.809", "Si 0.006 -2.226 27.592", "Si 0.007 -2.228 29.944", "Si -5.767 -1.122 30.720", "Si -1.921 -5.556 18.179", "Si -1.920 -5.556 20.536", "Si 0.005 -4.446 21.322", "Si 0.007 -4.447 23.679", "Si -5.767 -3.336 24.465", "Si -5.764 -3.336 26.822", "Si -3.837 -2.224 27.603", "Si -3.831 -2.224 29.959", "Si -1.905 -1.123 30.758", "Si -5.770 -7.788 33.127", "Si -3.854 -6.652 33.906", "Si -3.903 -6.689 36.279", "Si -1.950 -5.575 37.093", "Si 0.007 -4.444 33.115", "Si -5.755 -3.335 33.877", "Si -5.786 -3.346 36.238", "Si -3.890 -2.171 37.053", "Si -1.944 -7.780 33.085", "Si -0.020 -6.675 33.853", "Si -0.060 -6.722 36.193", "Si -5.875 -5.585 37.029", "Si -3.820 -4.435 33.125", "Si -1.897 -3.330 33.957", "Si -1.914 -3.309 36.369", "Si 0.056 -2.227 37.164", "Si -5.761 -1.123 33.068", "Si -3.840 -0.012 33.831", "Si -1.936 -9.962 36.165", "Si 0.005 -8.922 37.032", "Si -1.889 -1.117 33.121", "Si -7.656 -0.017 33.910", "Si -5.737 -10.000 36.276", "Si -3.818 -8.893 37.139", "Ti -4.142 -3.458 39.735", "Ti -1.058 -4.261 39.444", "Si -1.122 -6.907 39.541", "Si -4.159 -0.917 39.177", "Si -7.187 -0.156 39.555", "Si -5.681 -7.701 39.475", "Ti -3.443 -0.877 41.830", "Ti -0.305 -1.618 41.628", "Si -0.267 -4.184 41.858", "Si -1.468 -8.237 41.564", "Si -4.550 -7.464 41.687", "Si -5.000 -4.961 41.648", "Ti -0.816 -8.171 44.042", "Ti -5.354 -8.921 43.821", "Si -7.282 -1.511 44.077", "Si -0.793 -5.581 43.731", "Si -3.837 -4.792 43.884", "Si -4.284 -2.286 43.886", "Ti -3.200 -8.528 39.697", "Ti -0.054 -9.269 39.560", "Si -1.963 -1.842 39.566", "Si -3.261 -5.883 39.238", "Si -6.224 -5.092 39.356", "Si -6.692 -2.617 39.425", "Ti -2.472 -5.838 41.818", "Ti 0.650 -6.588 41.524", "Si 0.732 -9.174 41.886", "Si -2.423 -3.238 41.534", "Si -5.503 -2.484 41.699", "Si -4.032 -9.973 41.696", "Ti -1.771 -3.172 44.031", "Ti -6.324 -3.931 43.807", "Si -6.328 -6.514 44.047", "Si -1.753 -0.569 43.748", "Si -2.860 -9.793 43.906", "Si -3.324 -7.278 43.886", "Ti -0.106 -5.492 46.222", "Ti -4.654 -6.237 45.981", "Si -4.651 -8.826 46.272", "Si -0.095 -2.902 45.944", "Si -3.111 -2.116 46.107", "Si -1.643 -9.608 46.103", "Ti -7.094 -2.808 48.412", "Ti -3.942 -3.558 48.177", "Si -3.953 -6.146 48.459", "Si -7.087 -0.218 48.140", "Si -0.476 -9.437 48.313", "Si -0.933 -6.926 48.299", "Ti -6.388 -0.124 50.606", "Ti -3.233 -0.875 50.372", "Si -3.256 -3.481 50.661", "Si -4.458 -7.541 50.327", "Si 0.238 -6.755 50.512", "Si -0.220 -4.249 50.505", "Ti -3.743 -7.435 52.744", "Ti -0.620 -8.188 52.558", "Si -2.566 -0.768 52.875", "Si -3.807 -4.862 52.582", "Si -6.751 -4.078 52.733", "Si -7.208 -1.564 52.727", "Ti -3.010 -4.772 55.021", "Ti 0.145 -5.531 54.774", "Si 0.137 -8.117 55.055", "Si -3.002 -2.185 54.740", "Si -6.012 -1.404 54.901", "Si -4.552 -8.899 54.894", "Ti -1.063 -0.485 46.234", "Ti -5.611 -1.239 45.992", "Si -5.621 -3.829 46.265", "Si 0.877 -7.897 45.940", "Si -2.152 -7.116 46.106", "Si -2.609 -4.609 46.092", "Ti -6.131 -7.806 48.413", "Ti -2.978 -8.558 48.180", "Si -4.915 -1.146 48.461", "Si -6.128 -5.220 48.137", "Si -1.442 -4.439 48.309", "Si -1.895 -1.930 48.301", "Ti -5.425 -5.124 50.606", "Ti -2.271 -5.876 50.370", "Si -2.294 -8.483 50.660", "Si -5.421 -2.540 50.328", "Si -0.726 -1.754 50.511", "Si 0.745 -9.249 50.508", "Ti -4.705 -2.434 52.746", "Ti -1.583 -3.188 52.560", "Si -1.603 -5.770 52.873", "Si -2.844 -9.862 52.582", "Si -5.788 -9.079 52.732", "Si -6.245 -6.565 52.726", "Ti -2.047 -9.773 55.021", "Ti -0.817 -0.530 54.774", "Si -0.825 -3.116 55.055", "Si -2.040 -7.186 54.740", "Si -5.050 -6.405 54.901", "Si -5.515 -3.898 54.894"], "doped": ["Si -0.001 -6.665 7.997", "Si -5.775 -5.553 8.756", "Si -5.774 -5.557 11.110", "Si -3.849 -4.446 11.897", "Si -3.849 -4.449 14.253", "Si -1.924 -3.339 15.039", "Si -1.923 -3.342 17.396", "Si -1.926 -3.331 7.997", "Si -0.001 -2.219 8.756", "Si 0.000 -2.223 11.110", "Si -5.775 -1.112 11.897", "Si -5.774 -1.115 14.253", "Si -1.924 -10.007 15.038", "Si -1.923 -10.009 17.395", "Si -3.851 -6.665 7.997", "Si -1.926 -5.553 8.756", "Si -1.925 -5.557 11.110", "Si 0.000 -4.446 11.896", "Si 0.001 -4.449 14.253", "Si -5.774 -3.339 15.038", "Si -5.773 -3.342 17.395", "Si -5.775 -3.331 7.997", "Si -3.851 -2.219 8.757", "Si -3.850 -2.223 11.111", "Si -1.925 -1.112 11.897", "Si -1.924 -1.115 14.253", "Si 1.926 -10.007 15.039", "Si 1.927 -10.009 17.396", "Si 1.924 -9.998 7.996", "Si -3.851 -8.887 8.756", "Si -3.850 -8.891 11.110", "Si -1.925 -7.780 11.896", "Si -1.924 -7.783 14.252", "Si 0.001 -6.673 15.038", "Si 0.002 -6.676 17.394", "Si -1.926 -9.999 7.997", "Si -0.001 -8.887 8.756", "Si 0.000 -8.891 11.110", "Si -5.774 -7.780 11.897", "Si -5.773 -7.783 14.253", "Si -3.848 -6.673 15.038", "Si -3.847 -6.676 17.395", "H -0.001 -6.665 6.502", "H -1.926 -3.330 6.502", "H -3.851 -6.664 6.502", "H -5.775 -3.331 6.502", "H 1.924 -9.999 6.501", "H -1.926 -9.999 6.502", "Si 0.002 -2.231 18.181", "Si 0.003 -2.234 20.538", "Si -5.772 -1.124 21.325", "Si -5.771 -1.127 23.683", "Si -1.921 -10.017 24.467", "Si -1.920 -10.019 26.824", "Si 0.004 -8.911 27.617", "Si 0.003 -8.914 29.978", "Si -5.769 -7.804 30.763", "Si 0.002 -8.899 18.181", "Si 0.003 -8.901 20.538", "Si -5.772 -7.791 21.323", "Si -5.771 -7.794 23.680", "Si -3.847 -6.682 24.467", "Si -3.846 -6.685 26.824", "Si -1.919 -5.573 27.605", "Si -1.918 -5.576 29.961", "Si 0.003 -4.465 30.756", "Si -3.848 -2.231 18.180", "Si -3.847 -2.234 20.537", "Si -1.923 -1.123 21.321", "Si -1.922 -1.126 23.677", "Si 1.927 -10.018 24.464", "Si 0.001 -0.019 26.821", "Si -3.849 -8.910 27.602", "Si -3.851 -8.914 29.957", "Si -1.932 -7.799 30.739", "Si -3.847 -8.899 18.182", "Si -3.846 -8.902 20.539", "Si -1.922 -7.791 21.325", "Si -1.920 -7.793 23.683", "Si 0.006 -6.684 24.471", "Si 0.008 -6.687 26.830", "Si -5.767 -5.574 27.622", "Si -5.764 -5.576 29.985", "Si -3.833 -4.458 30.759", "Si -5.773 -5.566 18.179", "Si -5.772 -5.569 20.536", "Si -3.847 -4.458 21.320", "Si -3.846 -4.461 23.676", "Si -1.921 -3.351 24.459", "Si -1.920 -3.354 26.813", "Si 0.004 -2.245 27.597", "Si 0.006 -2.250 29.950", "Si -5.769 -1.141 30.725", "Si -1.923 -5.565 18.180", "Si -1.921 -5.568 20.537", "Si 0.004 -4.459 21.323", "Si 0.006 -4.462 23.680", "Si -5.769 -3.351 24.466", "Si -5.766 -3.354 26.823", "Si -3.840 -2.242 27.603", "Si -3.835 -2.243 29.959", "Si -1.908 -1.143 30.756", "Si -5.772 -7.810 33.124", "Si -3.859 -6.671 33.904", "Si -3.897 -6.702 36.274", "Si -1.941 -5.595 37.077", "Si 0.009 -4.476 33.119", "Si -5.757 -3.356 33.875", "Si -5.786 -3.365 36.234", "Si -3.889 -2.203 37.064", "Si -1.945 -7.800 33.091", "Si -0.018 -6.707 33.871", "Si -0.050 -6.767 36.218", "Si -5.868 -5.604 37.032", "Si -3.820 -4.456 33.121", "Si -1.894 -3.354 33.948", "Si -1.914 -3.329 36.353", "Si 0.051 -2.253 37.151", "Si -5.763 -1.142 33.073", "Si -3.840 -0.033 33.835", "Si -1.937 -9.989 36.169", "Si 0.002 -8.975 37.086", "Si -1.891 -1.140 33.118", "Si -7.661 -0.038 33.911", "Si -5.742 -10.018 36.274", "Si -3.815 -8.908 37.136", "Ti -4.138 -3.420 39.707", "Ti -1.051 -4.255 39.453", "Si -1.098 -6.931 39.528", "Si -4.094 -0.823 39.156", "Si -7.204 -0.117 39.517", "Si -5.702 -7.676 39.486", "Ti -3.444 -0.862 41.838", "Ti -0.316 -1.599 41.625", "Si -0.264 -4.170 41.859", "Si -1.478 -8.248 41.550", "Si -4.558 -7.448 41.696", "Si -5.000 -4.942 41.637", "Ti -0.816 -8.168 44.040", "Ti -5.349 -8.916 43.827", "Si -7.284 -1.506 44.078", "Si -0.790 -5.573 43.727", "Si -3.834 -4.785 43.882", "Si -4.286 -2.282 43.890", "Ti -3.245 -8.511 39.693", "W -0.014 -9.278 39.632", "Si -1.970 -1.831 39.577", "Si -3.232 -5.873 39.215", "Si -6.236 -5.098 39.355", "Si -6.702 -2.589 39.417", "Ti -2.469 -5.831 41.812", "Ti 0.650 -6.571 41.545", "Si 0.722 -9.160 41.944", "Si -2.427 -3.228 41.538", "Si -5.505 -2.462 41.691", "Si -4.039 -9.957 41.692", "Ti -1.774 -3.170 44.031", "Ti -6.321 -3.923 43.804", "Si -6.323 -6.505 44.048", "Si -1.763 -0.574 43.767", "Si -2.865 -9.792 43.902", "Si -3.317 -7.273 43.881", "Ti -0.105 -5.487 46.220", "Ti -4.651 -6.236 45.979", "Si -4.651 -8.824 46.276", "Si -0.092 -2.898 45.944", "Si -3.110 -2.112 46.109", "Si -1.644 -9.605 46.102", "Ti -7.092 -2.807 48.412", "Ti -3.941 -3.556 48.176", "Si -3.952 -6.144 48.458", "Si -7.085 -0.217 48.143", "Si -0.476 -9.436 48.313", "Si -0.930 -6.923 48.298", "Ti -6.387 -0.122 50.608", "Ti -3.231 -0.874 50.373", "Si -3.256 -3.481 50.661", "Si -4.457 -7.539 50.326", "Si 0.238 -6.754 50.512", "Si -0.218 -4.248 50.506", "Ti -3.742 -7.434 52.744", "Ti -0.620 -8.188 52.558", "Si -2.564 -0.768 52.875", "Si -3.808 -4.861 52.583", "Si -6.750 -4.078 52.734", "Si -7.207 -1.564 52.727", "Ti -3.010 -4.772 55.021", "Ti 0.145 -5.531 54.774", "Si 0.137 -8.117 55.055", "Si -3.002 -2.185 54.740", "Si -6.012 -1.404 54.901", "Si -4.552 -8.899 54.894", "Ti -1.062 -0.482 46.239", "Ti -5.610 -1.237 45.992", "Si -5.618 -3.826 46.264", "Si 0.879 -7.893 45.938", "Si -2.150 -7.112 46.103", "Si -2.607 -4.608 46.091", "Ti -6.130 -7.804 48.411", "Ti -2.975 -8.556 48.181", "Si -4.914 -1.145 48.464", "Si -6.125 -5.217 48.135", "Si -1.440 -4.436 48.309", "Si -1.895 -1.929 48.304", "Ti -5.424 -5.125 50.605", "Ti -2.270 -5.877 50.369", "Si -2.294 -8.482 50.662", "Si -5.421 -2.539 50.329", "Si -0.724 -1.753 50.511", "Si 0.745 -9.247 50.507", "Ti -4.705 -2.432 52.745", "Ti -1.583 -3.187 52.558", "Si -1.605 -5.769 52.875", "Si -2.843 -9.862 52.583", "Si -5.786 -9.079 52.733", "Si -6.244 -6.566 52.726", "Ti -2.047 -9.773 55.021", "Ti -0.817 -0.530 54.774", "Si -0.825 -3.116 55.055", "Si -2.040 -7.186 54.740", "Si -5.050 -6.405 54.901", "Si -5.515 -3.898 54.894"]}, "run_times": ["r²SCAN relaxation in our DFT code, 14 runs (222 to 223 atoms): 298 to 542 s each on 16 vCPUs (AMD EPYC).", "search of the dopant's sites with the learned potential PET-MAD (222 atoms): 757 s on 16 vCPUs (Intel Xeon).", "r²SCAN single point in our DFT code, 18 runs (2 to 223 atoms): 3 to 907 s each on 16 vCPUs (AMD EPYC, Intel Xeon).", "HSE06 single point in our DFT code, 4 runs (222 atoms): 385 to 816 s each on 60 vCPUs (AMD EPYC, Intel Xeon).", "HSE06 single point in our DFT code, 4 runs (222 atoms): 317 to 406 s each on 32 vCPUs (AMD EPYC).", "r²SCAN relaxation in our DFT code, 3 runs (444 atoms): 441 to 601 s each on 32 vCPUs (AMD EPYC).", "r²SCAN single point in our DFT code, 3 runs (444 atoms): 325 to 646 s each on 32 vCPUs (AMD EPYC).", "r²SCAN band edges of a bulk crystal in our DFT code, 2 runs (2 atoms): 5 s each on 16 vCPUs (AMD EPYC).", "HSE06 band edges of a bulk crystal in our DFT code (2 atoms): 7 s on 16 vCPUs (AMD EPYC)."]}